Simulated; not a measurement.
{"formula": "TlMnInBr6", "space_group": "P-31c", "property": "band gap", "method": {"name": "HSE06, without phonons or spin–orbit coupling, but for the values that name the coupling", "program": "dft", "known_error": "In our tests on 44 magnetic insulators of 3d metals, HSE06 missed the measured gap, mostly an edge of absorption, by 0.7 eV on average, and was usually too wide."}, "notes": ["Whether the gap is direct is judged in the zone of the magnetic cell, which is twice as large as the crystal's primitive cell and folds its bands.", "Excitations within a partly filled d shell can absorb light far below this gap.", "That is with the moments along c, and is only an estimate, since a magnet's band edges may be other states in the two methods.", "The remaining notes are on the crystal's structure and ground state.", "r²SCAN+U+rVV10 can choose the wrong magnetic order, or give one to a crystal that really has none."], "structure": {"cell": {"a": 6.947, "c": 14.13}, "sites": [["Tl", "2b", 0, 0, 0], ["Mn", "2c", "1/3", "2/3", 0.25], ["In", "2d", "2/3", "1/3", 0.25], ["Br", "12i", -0.0002, 0.3711, 0.1399]], "relaxed_in": "r²SCAN+U+rVV10 (U = 1.7 eV on Mn)", "starting_structure": "a calculated one from the Alexandria database"}, "values": {"band_gap_eV": 3.0, "gap_type": "indirect", "least_direct_gap_eV": 3.23, "band_gap_with_spin_orbit_eV": 2.96, "sizes_of_the_largest_moments_within_atomic_spheres_μB": {"Mn": 4.56}}, "ground_state": {"method": "r²SCAN+U+rVV10", "program": "dft", "energy_above_hull_meV_per_atom": 31, "band_gap_eV": 2.47, "band_gap_with_spin_orbit_eV": 2.43, "magnetic_order": "antiferromagnetic"}, "notes_on_the_results": {"notes": ["The gap with spin–orbit coupling is HSE06's, less the 0.04 eV that the coupling takes from the gap in r²SCAN+U+rVV10 on this structure."]}, "run_times": {"this_property": ["HSE06 single point with band energies (36 atoms, 4 k-points, bands at 10 k-points, spin-polarised): 5.2 min on 32 vCPUs (Intel Xeon)."]}}